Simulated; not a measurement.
{"material": "amorphous Si₅₉Sr₃₃Ca₈ oxynitride with 49% N", "nominal_atomic_percent": {"Ca": 3.51, "N": 27.48, "O": 28.6, "Si": 25.91, "Sr": 14.49}, "how_its_cells_were_made": "The learned potential PET-MAD-S 1.6 cooled 6 melts of about 102 atoms (starting temperature 3500 to 4200 K) at 77 to 92 K/ps, with its pressure corrected to DFT's, to 45% of their starting temperature, and then to 300 K in a few ps. VASP, in r²SCAN+rVV10 without spin, then relaxed each glass's atoms and volume at 0 K. Springs kept the hot anions from pairing. So fast a quench leaves more disorder than a real glass has, and the composition may really crystallise or unmix.", "cells": 6, "density": {"method": "The volume that VASP's r²SCAN+rVV10 gave after the learned potential's quench.", "known_error": "It was 4% from the measured density (root mean square) in 45 oxide glasses and dense films.", "g_per_cm3": 3.48}, "thermal_conductivity": {"method": "Calculated by the harmonic theory of Allen and Feldman, in r²SCAN+rVV10 without spin, by our plane-wave PAW DFT code. That relaxed each cell's atoms again at its volume, to 0.003 eV/Å, and found its force constants by perturbation theory, at 500 eV and Γ. They were interpolated to 4×4×4 wavevectors, with the long-ranged forces of the Born charges. A mode's diffusivity sums its couplings to the others by the heat flux, and we gave that sum's delta function a Gaussian's standard deviation of 1.3 to 1.4 meV, which is four spacings of the lower half of the modes. The modes have Bose–Einstein statistics, and the structure is frozen at every temperature. Anharmonicity, the long free paths of sound waves, any electrons' heat and a film's interfaces are left out.", "known_error": "It usually reads low, and it failed its check on films. For about 55 bulk oxide glasses at room temperature, it gave a median 0.8 of the measured value, and 0.65 to 1.1 for eight in ten. About a quarter of those were measured as diffusivities, which we multiplied by our own heat capacities. For 19 oxide and nitride films the median was 0.8 too, but that range was 0.5 to 1.6, and it predicted the changes between one laboratory's films no better than assuming none. In–Zn and In–Ga–Zn oxides read 0.45 to 0.75, and no oxide of Hf or Zr could be checked. Other temperatures are nearly unchecked, and the cold values can be much lower still, as Si₃N₄'s was at 100 K.", "numerical_tests": "In tests on three to fourteen oxide cells each, other k-points, a higher cutoff or HSE06 moved the value at 300 K by under 2%. Twice the atoms moved Al₂O₃'s by 2%, and SiO₂'s by −1 ± 8%. VASP's force constants, with our own sum, agreed within 3% in two cells.", "at_300_k_w_per_m_k": 0.673, "its_standard_error_over_the_cells": 0.03, "by_cell_at_300_k_w_per_m_k": {"1": 0.789, "2": 0.707, "3": 0.62, "4": 0.606, "5": 0.708, "6": 0.606}, "thermal_diffusivity_at_300_k_mm2_per_s": 0.349, "by_temperature_w_per_m_k": {"100 K": 0.355, "150 K": 0.479, "200 K": 0.565, "250 K": 0.627, "300 K": 0.673, "400 K": 0.735, "500 K": 0.772, "600 K": 0.796}}, "minimum_thermal_conductivity": {"method": "Cahill and Pohl's formula, for comparison, with the speeds of sound from Voigt's averages of VASP's r²SCAN+rVV10 elastic constants. For those a learned potential proposed how the ions follow a strain.", "known_error": "For about 75 oxides and nitrides, the value at 300 K was a median 1.0 times the measured one, and 0.7 to 1.6 for eight in ten. Such cells' Young's moduli average about a fifth under the measured ones, so the speeds are probably a tenth low.", "longitudinal_and_transverse_speeds_km_per_s": [5.95, 3.2], "at_300_k_w_per_m_k": 1.0, "at_high_temperature_w_per_m_k": 1.2}, "thermodynamics": {"method": "Our harmonic sums over the same r²SCAN+rVV10 modes of our DFT code, at constant volume.", "known_error": "They weren't checked against measurements. They leave out anharmonicity, expansion, the glass transition and the configurational entropy.", "heat_capacity_j_per_g_k": {"100 K": 0.224, "150 K": 0.333, "200 K": 0.423, "250 K": 0.495, "300 K": 0.554, "400 K": 0.639, "500 K": 0.694, "600 K": 0.73}, "vibrational_entropy_at_300_k_j_per_k_and_mole_of_atoms": 17.1, "zero_point_energy_mev_per_atom": 87.5}, "vibrations": {"method": "Our sums over the same harmonic r²SCAN+rVV10 modes and Allen–Feldman diffusivities of our DFT code, with the cells pooled. A participation ratio is 1 where all atoms share a mode's energy equally.", "known_error": "They weren't checked against measurements. In four cells of various glasses, VASP's wavenumbers agreed within about 5 cm⁻¹ (root mean square). So small a cell describes the lowest band poorly, and overstates a localised mode's participation ratio.", "columns": ["per cent of the modes", "their mean diffusivity in mm²/s", "per cent of the conductivity at 300 K", "their mean participation ratio at Γ", "per cent of the infrared intensity at Γ, by the Born charges of every cell"], "by_wavenumber_per_cm": {"0 to 100": [8.2, 0.595, 20.9, 0.15, 1.0], "100 to 200": [16.1, 0.447, 29.9, 0.27, 4.4], "200 to 300": [13.1, 0.353, 17.9, 0.41, 4.4], "300 to 400": [12.1, 0.289, 12.0, 0.39, 4.2], "400 to 500": [11.3, 0.276, 9.3, 0.38, 8.8], "500 to 600": [7.4, 0.21, 4.0, 0.32, 5.8], "600 to 700": [5.5, 0.142, 1.6, 0.22, 4.9], "700 to 800": [6.3, 0.146, 1.5, 0.2, 14.3], "800 to 900": [6.6, 0.146, 1.2, 0.16, 17.8], "900 to 1000": [6.4, 0.17, 1.0, 0.14, 18.2], "1000 to 1100": [4.5, 0.175, 0.6, 0.1, 10.5], "1100 to 1200": [2.0, 0.12, 0.1, 0.04, 4.7], "1200 to 1300": [0.3, 0.06, 0.0, 0.03, 1.1]}}, "dielectric_response": {"method": "Perturbation theory in r²SCAN+rVV10 by our DFT code, on a shifted 2×2×2 mesh, with the ions' part from the harmonic modes at Γ. One soft mode can dominate that part in a cell, so these are medians over every cell.", "known_error": "These weren't themselves checked against measurements. In 356 oxide cells both constants were a median 2% above those of a method in VASP, whose static constant erred by about 25% against measured oxides. That one was 1.6 to 1.8 times too high for five of nine films with much La or Zr, and only 0.4 to 0.6 of the four highest measured constants, those of Nb₂O₅, SrTa₂O₆, LaLuO₃ and a bismuth borate.", "electronic_dielectric_constant": 3.31, "static_dielectric_constant": 10.6, "mean_born_charges_e": {"Ca": 2.37, "N": -2.33, "O": -1.97, "Si": 2.93, "Sr": 2.45}}, "run_times": ["r²SCAN+rVV10 relaxation, perturbation theory with a field and Allen–Feldman sums in our DFT code, 6 runs (101 to 103 atoms): 420 to 650 s each on 16 vCPUs (AMD EPYC)."]}